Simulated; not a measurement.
{"formula": "Ba5Te4Se", "space_group": "Immm", "property": "phonon spectrum", "method": {"name": "harmonic phonons by finite displacements in r²SCAN+rVV10", "program": "The DFT code for the forces and phonopy 4.13 for the interpolation, with our own scripts for the force constants and sums", "known_error": "In our tests of r²SCAN on insulators without moments, the highest optical frequency at Γ, without any longitudinal shift, was typically 1.3% from the measured one (91 crystals) and the entropy at 298 K 1.2% (62), with nine in ten within about 6 and 4%, but one soft polar mode was 30% too low."}, "notes": ["The force constants are from frozen waves at 5 distinct wavevectors, on a superlattice that is at least 9 Å across.", "The LO–TO splitting is from Born charges and ε∞ found by perturbation theory with r²SCAN.", "The optical frequencies at Γ are without the shift of the longitudinal modes.", "On a superlattice under 10 Å across the displacements may be off by 5% or more, since it has few of the long waves on which they rest.", "The sums over the modes are given whether or not the crystal survives to each temperature, and leave out anharmonicity and thermal expansion.", "An instability between the calculated wavevectors could be missed, as could a weak one to a uniform strain.", "The Debye temperature is that of a Debye spectrum with the same mean frequency, and can lie far from the usual one, which rests on the sound waves.", "The dispersion's lines are in the reciprocal axes of the conventional cell, and run from Γ up to the wave that doubles the primitive cell. A point with * is interpolated, which is least sure for the lowest branches, and can make a real mode imaginary. At ζ = 0 the longitudinal modes have their shift for that direction. On a superlattice under 10 Å across, a low mode with * can be off by half or more, as one was in our test of HfVGe.", "Wavevectors q are in the reciprocal axes of the conventional cell.", "The values leave out spin–orbit coupling.", "The remaining notes are on the crystal's structure and ground state.", "The gap in r²SCAN+rVV10 is typically 20 to 30% too narrow, by our tests.", "With spin–orbit coupling a gap in r²SCAN+rVV10 is usually too narrow, so it needn't be nearer the real one than the gap without."], "values": {"has_imaginary_modes": false, "highest_frequency_cm-1": 151, "optical_frequencies_at_gamma_cm-1": [40, 40, 50, 56, 62, 64, 64, 64, 65, 66, 80, 81, 82, 86, 91, 98, 100, 103, 105, 106, 107, 109, 110, 111, 112, 122, 133], "highest_longitudinal_frequency_at_gamma_cm-1": 151, "frequencies_at_zone_boundary_cm-1": {"q = (0, 0, 1)": [21, 21, 34, 35, 42, 43, 45, 46, 54, 57, 67, 67, 74, 81, 86, 90, 95, 97, 100, 102, 103, 104, 106, 106, 108, 109, 111, 112, 137, 149], "q = (0, 1/2, 1/2)": [35, 37, 38, 40, 56, 57, 58, 66, 72, 72, 80, 81, 85, 87, 88, 90, 91, 92, 93, 97, 98, 99, 104, 106, 108, 117, 119, 124, 127, 129], "q = (1/2, 0, 1/2)": [43, 44, 44, 45, 48, 53, 53, 57, 67, 70, 73, 75, 76, 80, 83, 90, 94, 98, 102, 104, 104, 104, 108, 108, 109, 110, 110, 110, 112, 124], "q = (1/2, 1/2, 0)": [53, 58, 62, 62, 63, 65, 72, 73, 73, 75, 83, 84, 86, 89, 89, 91, 91, 92, 93, 94, 101, 102, 104, 106, 107, 110, 112, 113, 118, 121]}, "dispersion_cm-1": {"(ζ, 0, 0)": {"ζ = 0": [0, 0, 0, 40, 40, 50, 57, 62, 64, 64, 64, 65, 66, 80, 81, 82, 86, 94, 98, 100, 103, 106, 107, 109, 110, 111, 112, 122, 133, 148], "ζ = 1/2*": [43, 44, 45, 46, 48, 48, 53, 62, 65, 71, 73, 73, 76, 81, 83, 90, 93, 99, 102, 103, 104, 105, 108, 108, 108, 109, 110, 110, 111, 125], "ζ = 1": [21, 21, 34, 35, 42, 43, 45, 46, 54, 57, 67, 67, 74, 81, 86, 90, 95, 97, 100, 102, 103, 104, 106, 106, 108, 109, 111, 112, 137, 149]}, "(0, ζ, 0)": {"ζ = 0": [0, 0, 0, 40, 40, 50, 56, 62, 64, 64, 64, 66, 69, 80, 82, 85, 86, 91, 98, 100, 103, 105, 107, 109, 110, 110, 112, 122, 133, 147], "ζ = 1/2*": [32, 32, 44, 48, 50, 54, 62, 64, 69, 75, 78, 81, 86, 87, 88, 89, 91, 93, 93, 97, 99, 101, 104, 106, 106, 116, 120, 126, 128, 128], "ζ = 1": [21, 21, 34, 35, 42, 43, 45, 46, 54, 57, 67, 67, 74, 81, 86, 90, 95, 97, 100, 102, 103, 104, 106, 106, 108, 109, 111, 112, 137, 149]}, "(0, 0, ζ)": {"ζ = 0": [0, 0, 0, 40, 40, 50, 56, 62, 64, 64, 64, 65, 66, 80, 81, 82, 86, 91, 98, 103, 105, 106, 107, 109, 110, 111, 112, 122, 130, 151], "ζ = 1/2*": [11, 18, 23, 31, 46, 48, 50, 50, 61, 62, 64, 66, 72, 81, 83, 85, 91, 94, 96, 104, 105, 105, 106, 109, 109, 111, 112, 114, 135, 150], "ζ = 1": [21, 21, 34, 35, 42, 43, 45, 46, 54, 57, 67, 67, 74, 81, 86, 90, 95, 97, 100, 102, 103, 104, 106, 106, 108, 109, 111, 112, 137, 149]}}, "density_of_states": {"bin_width_cm-1": 10, "percent_of_modes": [0, 0, 1, 3, 7, 10, 11, 9, 12, 13, 20, 9, 3, 2, 1]}, "mean_frequency_cm-1": 84, "mean_frequency_by_element_cm-1": {"Ba": 82, "Te": 84, "Se": 96}, "debye_temperature_of_the_mean_frequency_K": 162, "widest_gap_cm-1": 0, "zero_point_energy_meV_per_atom": 15.7, "vibrational_free_energy_meV_per_atom": {"50 K": 14, "100 K": 5, "200 K": -28, "298 K": -73, "600 K": -256, "1000 K": -560}, "vibrational_entropy_J_per_K_mol_atoms": {"50 K": 9.8, "100 K": 23.1, "200 K": 39.2, "298 K": 49.0, "600 K": 66.3, "1000 K": 79.0}, "isochoric_heat_capacity_J_per_K_mol_atoms": {"50 K": 15.6, "100 K": 21.9, "200 K": 24.1, "298 K": 24.6, "600 K": 24.9, "1000 K": 24.9}, "isochoric_specific_heat_at_298_K_J_per_g_K": 0.193, "mean_on_site_force_constant_N_per_m": {"Ba": 60, "Te": 58, "Se": 45}, "rms_displacement_along_one_axis_at_298_K_Å": {"Ba": 0.112, "Te": 0.111, "Se": 0.118}, "rms_displacement_along_one_axis_at_0_K_Å": {"Ba": 0.042, "Te": 0.042, "Se": 0.049}, "rms_displacement_by_axis_at_298_K_Å": {"Ba": {"a": 0.11, "b": 0.115, "c": 0.111}, "Te": {"a": 0.112, "b": 0.111, "c": 0.111}, "Se": {"a": 0.11, "b": 0.128, "c": 0.113}}}, "structure": {"cell": {"a": 4.894, "b": 6.948, "c": 24.544}, "sites": [["Ba", "2a", 0, 0, 0], ["Ba", "4i", 0, 0, 0.2014], ["Ba", "4i", 0, 0, 0.4066], ["Te", "4j", 0.5, 0, 0.0997], ["Te", "4j", 0.5, 0, 0.3032], ["Se", "2d", 0.5, 0, 0.5]], "relaxed_in": "r²SCAN+rVV10", "starting_structure": "a calculated one from the Alexandria database"}, "ground_state": {"method": "r²SCAN+rVV10", "program": "dft", "energy_above_hull_meV_per_atom": 12, "magnetic_order": "none"}, "notes_on_the_results": {"notes": ["The zone's boundary is listed only where a wave doubles the cell. The softest mode there has 52% of its kinetic energy on Ba and 48% on Te, and moves the atoms mostly along b.", "The spectrum has no gap wider than 6 cm⁻¹."]}, "run_times": {"this_property": ["r²SCAN+rVV10 single point (10 atoms, 120 k-points): 33 s on 4 vCPUs (AMD EPYC).", "r²SCAN+rVV10 single point, 48 runs: from 16 s (10 atoms, 120 k-points) to 50 s (20 atoms, 60 k-points) on 16 vCPUs, summing to 27 min.", "r²SCAN DFPT permittivity and Born charges with their ground state (10 atoms, 40 k-points, further k-points of its own for the field's response): 50 s on 16 vCPUs (AMD EPYC).", "phonopy, phonon spectrum and thermal properties from given force constants (10 atoms): 3 s on 4 vCPUs (AMD EPYC).", "phonopy, phonon density of states from given force constants (10 atoms): 2 s on 4 vCPUs (AMD EPYC).", "phonopy, phonon dispersion from given force constants (10 atoms): 2 s on 4 vCPUs (AMD EPYC).", "Together these used 7.5 vCPU-hours."]}}